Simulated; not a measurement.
{"series": "SiH4* → SiH3* + H* on MnP-type RhSi(011)", "what_changes": "the layer that covers the face", "about": "These values are gathered from the members' own records, and the series may have further members that aren't given here. A pair of members is compared in the methods that have both. The methods disagree on it if two put it in opposite orders, each by more than any stated margin, and it's otherwise too close to tell if one is within that margin. Signs are counted likewise. A percentage is null where the mean size is within the margin. Agreement between methods doesn't show that they're right.", "quantities": [{"quantity": "the top above the free molecule, in eV", "methods_and_checks": ["Plane-wave PAW DFT. rev-vdW-DF2 made the structures and vibrations, from starts that learned potentials proposed, and r²SCAN+rVV10, optB88-vdW and RPBE are single points on those structures. optB88-vdW is close kin to rev-vdW-DF2, so their agreement shows little. RPBE has no dispersion, so it binds large fragments too weakly, to the slab and to each other. A star marks what is adsorbed. Energies are electronic, with no zero-point energy unless they say so. PET-MAD ran with D3 dispersion. A covered cell keeps its whole layer, and no barrier to getting through that is counted. Against 15 barriers of small molecules on Ru, Rh, Ir and NiAl, derived from measurements (three are those of functionals that match molecular beams, one of them RPBE), the mean absolute error was 0.41 eV (46% of the mean size) in rev-vdW-DF2, 0.50 (55%) in r²SCAN+rVV10, 0.35 (39%) in optB88-vdW and 0.16 (18%) in RPBE. On average rev-vdW-DF2 put the 7 from the gas 0.56 eV (77%) too low, the 5 splittings on the surface 0.29 eV (31%) too low and the 3 recombinations 0.28 eV (22%) too high. In rev-vdW-DF2, 29 differences between them of over 0.2 eV (0.87 on average) were 58% off, and 86% had the right sign. So rev-vdW-DF2 missed our pass mark (0.2 eV and 25%, with differences under 50% off and 85% right in sign). RPBE met it. Trends between faces are barely tested. No measured case had a halogen, a precursor or a large ligand, or was on Mo or a silicide. That check is of clean faces. Among spectators only two values were checked, water's binding among O on Ru and CO's barrier to burning among O on Rh (with 0.44 of a layer, against the measured 0.5), and the mean absolute error was 0.18 eV (20% of the mean size) in rev-vdW-DF2, 0.33 (37%) in r²SCAN+rVV10, 0.18 (21%) in optB88-vdW and 0.27 (30%) in RPBE. These are too few for a pass."], "members": [{"member": "none", "rev-vdW-DF2": -0.33, "r²SCAN+rVV10": -0.38, "optB88-vdW": -0.32, "RPBE": 0.19}, {"member": "CH2CHCH2*, 7 in the cell, or 4.4 a nm²", "note": "The saddle's mode hardly changes the reacting Si–H distance, so it's mainly another motion, such as a turn, a slide or an approach to the slab. Its own record lists doubts.", "rev-vdW-DF2": 0.53, "r²SCAN+rVV10": 0.48, "optB88-vdW": 0.56, "RPBE": 1.57}, {"member": "PF3*, 7 in the cell, or 4.4 a nm²", "note": "In DFT a rough band between a minimum of the reactants and one of the products showed no saddle above both, so the top is the highest minimum on it. Its own record lists doubts.", "rev-vdW-DF2": -0.23, "r²SCAN+rVV10": -0.37, "optB88-vdW": -0.26, "RPBE": 0.64}, {"member": "Cl*, 14 in the cell, or 8.8 a nm²", "note": "The saddle's mode hardly changes the reacting Si–H distance, so it's mainly another motion, such as a turn, a slide or an approach to the slab. Its own record lists doubts.", "rev-vdW-DF2": 0.11, "r²SCAN+rVV10": 0.06, "optB88-vdW": 0.14, "RPBE": 1.23}, {"member": "F*, 16 in the cell, or 10.1 a nm²", "note": "On the lowest proposed path DFT couldn't converge this step's saddle, so the barrier is only an estimate, which may be too high or too low. Its own record lists doubts. ", "rev-vdW-DF2": -0.47, "r²SCAN+rVV10": -0.75, "optB88-vdW": -0.29, "RPBE": 0.48}, {"member": "Si*, 20 in the cell, or 12.6 a nm²", "note": "Its own record lists doubts.", "rev-vdW-DF2": 0.14, "r²SCAN+rVV10": 0.08, "optB88-vdW": 0.15, "RPBE": 0.59}, {"member": "Si*, 24 in the cell, or 15.2 a nm²", "note": "Its own record lists doubts.", "rev-vdW-DF2": 0.39, "r²SCAN+rVV10": 0.33, "optB88-vdW": 0.42, "RPBE": 0.96}], "agreement": {"margin": 0.05, "all methods but RPBE": {"on_each_member's_sign": {"agree": 7, "disagree": 0}, "on_each_pair's_order": {"agree": 17, "disagree": 0, "too_close_to_tell": 4}}, "all methods": {"on_each_member's_sign": {"agree": 4, "disagree": 3}, "on_each_pair's_order": {"agree": 15, "disagree": 2, "too_close_to_tell": 4}}, "r²SCAN+rVV10 against rev-vdW-DF2": {"on_each_member's_sign": {"agree": 7, "disagree": 0}, "on_each_pair's_order": {"agree": 19, "disagree": 0, "too_close_to_tell": 2}, "mean_difference": -0.0986, "mean_absolute_difference_as_percent_of_the_mean_size": 31.4, "mean_absolute_difference_in_changes_between_members_as_percent_of_their_mean_size": 18.3}, "optB88-vdW against rev-vdW-DF2": {"on_each_member's_sign": {"agree": 7, "disagree": 0}, "on_each_pair's_order": {"agree": 18, "disagree": 0, "too_close_to_tell": 3}, "mean_difference": 0.0371, "mean_absolute_difference_as_percent_of_the_mean_size": 14.5, "mean_absolute_difference_in_changes_between_members_as_percent_of_their_mean_size": 14.3}, "RPBE against rev-vdW-DF2": {"on_each_member's_sign": {"agree": 4, "disagree": 3}, "on_each_pair's_order": {"agree": 17, "disagree": 2, "too_close_to_tell": 2}, "mean_difference": 0.789, "mean_absolute_difference_as_percent_of_the_mean_size": 250.9, "mean_absolute_difference_in_changes_between_members_as_percent_of_their_mean_size": 71.3}}}]}